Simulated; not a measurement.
{"material": "amorphous Si₀.₇Al₀.₃O₁.₁₃N₀.₄₈ on GaN", "family": "amorphous insulators on GaN and silicon carbide", "design": {"channel": "GaN", "host": "Si", "guest": "Al", "share": 0.3, "nitrogen": 0.3}, "what": "one cell of amorphous Si₀.₇Al₀.₃O₁.₁₃N₀.₄₈", "formula": "Al14N22O54Si33", "method": "Quenched from the melt with the learned potential PET-MAD, which also gave the vibrations, and relaxed with its cell in r²SCAN (our DFT code). The gap with vibrations is from one snapshot, so its difference from the gap at rest is noisy. A gap is at Γ. It passes over one filled level for every 20 anions, and up to as many empty ones that are spread over fewer than ten atoms. The optical permittivity is from r²SCAN in VASP.", "check_against_measurements": {"summary": "Barriers for holes were compared with 18 photoemission values from three groups, mostly of simple oxides on GaN. A change of insulator within one group's values was 0.63 eV off, against 1.03 eV for predicting no change, but among the metal oxides alone it was hardly better than predicting no change. Barriers for electrons failed the same check (1.6 eV off, no better than no change), and oxynitrides, the interface's own dipole and the other properties are unchecked.", "properties": {"barrier for holes": {"bar": "missed, with an error in a change of 0.63 eV, where 0.5 was allowed and predicting no change gives 1.03", "least_change_taken_as_resolved": "0.65 eV"}}, "failed": {"barrier for electrons": "an error in a change of 1.63 eV, against a bar of 0.50 and 1.60 for predicting no change"}}, "known_limit": "Against 12 measured cases on GaN and SiC, ten of this method's conduction edges were within about 0.8 eV, as often high as low. MgO's was about 3 eV too low, and that of an oxide of Al and Ti 1.5 eV too high. So a change in the barrier for electrons between insulators was no better than predicting none.", "caveats": ["By our own rule, a cell is partly crystallised if its cations' strongest Bragg peak is over half a perfect crystal's. Glassy ones have 0.15 to 0.4 of it, and some lie between.", "The hybrid's gaps of these glasses can miss those of real films by about 2 eV either way. Silica's is 9.9 eV against a measured 8.9 (Afanas'ev and Stesmans, 2000), and MgO's barriers on GaN are 2.3 eV for holes and 0.1 for electrons, against a measured 1.2 and 2.8 (Supardan and colleagues, 2019)."], "quench_ps": 13.8, "partly_crystallised": false, "density_g_cm3": 2.473, "optical_permittivity_zz": 2.624, "gap_ev": {"r2scan": 3.967, "hse06": 4.903, "dielectric_dependent_pbe0": 6.835, "dielectric_dependent_pbe0_with_vibrations": 6.404}, "cations": {"Al": {"anions_around": 4.0, "median_bond_angstrom": 1.837}, "Si": {"anions_around": 3.97, "median_bond_angstrom": 1.647}}, "largest_force_left_ev_angstrom": 0.023, "structure_from_learned_potential": {"lattice_angstrom": [[11.853, 0.0, 0.0], [0.0, 11.853, 0.0], [0.0, 0.0, 11.853]], "sites_fractional": [["O", 0.4385, 0.0127, 0.0421], ["O", 0.2024, 0.1461, 0.358], ["N", 0.5817, 0.1556, 0.9202], ["O", 0.3319, 0.5924, 0.1786], ["N", 0.8995, 0.7967, 0.3185], ["O", 0.5714, 0.2065, 0.31], ["O", 0.3083, 0.7774, 0.2971], ["Si", 0.0999, 0.7761, 0.6513], ["N", 0.7132, 0.8336, 0.1624], ["O", 0.8737, 0.9196, 0.6771], ["O", 0.6422, 0.3803, 0.4407], ["N", 0.76, 0.1838, 0.424], ["N", 0.347, 0.1852, 0.9317], ["N", 0.4034, 0.8074, 0.8277], ["Si", 0.4223, 0.4628, 0.9871], ["O", 0.2608, 0.5337, 0.4122], ["Si", 0.4171, 0.9484, 0.5105], ["Si", 0.5061, 0.0814, 0.2974], ["O", 0.2383, 0.771, 0.631], ["Si", 0.8711, 0.2429, 0.3387], ["O", 0.5087, 0.747, 0.2], ["Si", 0.1394, 0.5154, 0.3531], ["Si", 0.6314, 0.2465, 0.4379], ["Al", 0.6057, 0.8497, 0.2729], ["Si", 0.5821, 0.294, 0.9589], ["Si", 0.6294, 0.0865, 0.8057], ["Si", 0.3413, 0.6933, 0.9121], ["O", 0.1063, 0.0741, 0.5821], ["N", 0.9141, 0.9711, 0.1965], ["Al", 0.1179, 0.1738, 0.4718], ["Al", 0.0233, 0.7409, 0.3886], ["Si", 0.3886, 0.4834, 0.3994], ["O", 0.2962, 0.9308, 0.4463], ["O", 0.2435, 0.6391, 0.8418], ["Si", 0.8695, 0.1143, 0.4907], ["Si", 0.277, 0.1878, 0.8096], ["Al", 0.0133, 0.187, 0.8983], ["N", 0.3532, 0.2471, 0.6966], ["O", 0.4868, 0.3763, 0.9001], ["O", 0.0859, 0.6331, 0.3213], ["Si", 0.846, 0.6065, 0.0749], ["N", 0.9724, 0.189, 0.4223], ["Al", 0.1466, 0.5595, 0.7672], ["N", 0.5721, 0.8403, 0.9802], ["Si", 0.254, 0.1161, 0.2386], ["O", 0.5713, 0.9643, 0.7964], ["Al", 0.4139, 0.8793, 0.9922], ["N", 0.6951, 0.3679, 0.9904], ["O", 0.7955, 0.7683, 0.5399], ["N", 0.4589, 0.8329, 0.5881], ["Si", 0.5526, 0.8352, 0.8343], ["Si", 0.3972, 0.6791, 0.2614], ["O", 0.971, 0.1187, 0.0176], ["Al", 0.8346, 0.407, 0.9387], ["Al", 0.3022, 0.3645, 0.6037], ["N", 0.3968, 0.3982, 0.28], ["O", 0.1966, 0.4681, 0.648], ["O", 0.5806, 0.158, 0.702], ["O", 0.7515, 0.601, 0.381], ["Si", 0.8942, 0.8608, 0.5517], ["O", 0.3926, 0.1287, 0.2449], ["O", 0.9954, 0.0801, 0.782], ["Si", 0.6552, 0.4731, 0.0864], ["Si", 0.5436, 0.7156, 0.6304], ["O", 0.0602, 0.4591, 0.4495], ["O", 0.0959, 0.8934, 0.7259], ["O", 0.4993, 0.9987, 0.4074], ["O", 0.429, 0.5913, 0.9401], ["Si", 0.4629, 0.171, 0.6316], ["Al", 0.2451, 0.2674, 0.0154], ["O", 0.85, 0.1319, 0.6239], ["O", 0.9255, 0.3021, 0.8716], ["O", 0.4298, 0.6494, 0.6756], ["O", 0.4071, 0.421, 0.5185], ["O", 0.8475, 0.484, 0.816], ["Si", 0.3617, 0.7709, 0.682], ["O", 0.5228, 0.2143, 0.5155], ["O", 0.2109, 0.1898, 0.1341], ["Al", 0.5257, 0.3358, 0.2176], ["O", 0.7591, 0.0565, 0.0582], ["Si", 0.1113, 0.0257, 0.7061], ["N", 0.6998, 0.605, 0.0599], ["O", 0.4052, 0.0504, 0.6007], ["Si", 0.708, 0.7022, 0.4594], ["O", 0.1577, 0.2419, 0.8826], ["O", 0.4537, 0.6047, 0.364], ["O", 0.1699, 0.4432, 0.2386], ["Si", 0.9508, 0.9308, 0.3291], ["N", 0.865, 0.2134, 0.1973], ["Si", 0.8606, 0.8209, 0.1807], ["O", 0.0685, 0.4655, 0.8425], ["N", 0.8951, 0.9752, 0.4574], ["Si", 0.298, 0.4561, 0.1869], ["N", 0.6735, 0.4094, 0.2141], ["O", 0.5766, 0.9919, 0.2162], ["Si", 0.2371, 0.8911, 0.328], ["O", 0.858, 0.3831, 0.3276], ["O", 0.6207, 0.6438, 0.5497], ["N", 0.0182, 0.7903, 0.5362], ["O", 0.6342, 0.7998, 0.4007], ["N", 0.9091, 0.7258, 0.089], ["O", 0.098, 0.8798, 0.3446], ["O", 0.5155, 0.4696, 0.0912], ["O", 0.0624, 0.6644, 0.7135], ["Si", 0.459, 0.1373, 0.9964], ["Al", 0.6596, 0.9564, 0.0812], ["Si", 0.9596, 0.4141, 0.7766], ["Al", 0.7279, 0.4609, 0.3547], ["O", 0.6145, 0.753, 0.7454], ["Al", 0.8279, 0.3627, 0.1743], ["O", 0.5097, 0.2463, 0.0829], ["N", 0.9781, 0.3704, 0.6471], ["Si", 0.0866, 0.4034, 0.5723], ["O", 0.2464, 0.9782, 0.2231], ["O", 0.3217, 0.7718, 0.0233], ["O", 0.2214, 0.0674, 0.774], ["Si", 0.8675, 0.046, 0.7254], ["Al", 0.6214, 0.7317, 0.0845], ["O", 0.7655, 0.0695, 0.8119], ["N", 0.8814, 0.4691, 0.0759], ["Si", 0.8801, 0.0918, 0.117], ["N", 0.3047, 0.408, 0.0493], ["O", 0.1778, 0.2987, 0.5356]]}, "structure_after_r2scan": {"lattice_angstrom": [[11.822, -0.105, 0.116], [-0.105, 11.784, -0.186], [0.116, -0.186, 11.942]], "sites_fractional": [["O", 0.428, 0.01, 0.0476], ["O", 0.1993, 0.1384, 0.3567], ["N", 0.582, 0.147, 0.9298], ["O", 0.3326, 0.5887, 0.1815], ["N", 0.9022, 0.7978, 0.3133], ["O", 0.5732, 0.206, 0.3152], ["O", 0.3114, 0.7749, 0.301], ["Si", 0.0947, 0.778, 0.648], ["N", 0.718, 0.8351, 0.1584], ["O", 0.8698, 0.9273, 0.6731], ["O", 0.6415, 0.3845, 0.441], ["N", 0.7609, 0.1871, 0.4241], ["N", 0.3471, 0.1775, 0.9283], ["N", 0.4032, 0.8059, 0.8307], ["Si", 0.4227, 0.4592, 0.9859], ["O", 0.2609, 0.5367, 0.4136], ["Si", 0.4177, 0.9485, 0.5128], ["Si", 0.5079, 0.0789, 0.3008], ["O", 0.2353, 0.7764, 0.6336], ["Si", 0.8731, 0.2468, 0.3383], ["O", 0.5117, 0.7452, 0.1987], ["Si", 0.1398, 0.5124, 0.3564], ["Si", 0.6337, 0.25, 0.4417], ["Al", 0.6098, 0.8508, 0.2701], ["Si", 0.581, 0.2883, 0.9654], ["Si", 0.6269, 0.0863, 0.8079], ["Si", 0.3385, 0.6891, 0.9096], ["O", 0.1008, 0.0738, 0.5784], ["N", 0.9205, 0.9726, 0.196], ["Al", 0.1159, 0.1725, 0.4704], ["Al", 0.0212, 0.741, 0.3852], ["Si", 0.3877, 0.485, 0.3999], ["O", 0.297, 0.9321, 0.4487], ["O", 0.2367, 0.6481, 0.8366], ["Si", 0.869, 0.1191, 0.4885], ["Si", 0.2772, 0.1898, 0.8092], ["Al", 0.0149, 0.1892, 0.8994], ["N", 0.3527, 0.254, 0.6988], ["O", 0.4904, 0.368, 0.9035], ["O", 0.0842, 0.6279, 0.3249], ["Si", 0.8514, 0.6051, 0.0759], ["N", 0.9728, 0.1949, 0.4209], ["Al", 0.1411, 0.5646, 0.7633], ["N", 0.5745, 0.8403, 0.9793], ["Si", 0.258, 0.1096, 0.2396], ["O", 0.5733, 0.9611, 0.7932], ["Al", 0.4141, 0.8738, 0.9965], ["N", 0.6953, 0.3627, 0.9965], ["O", 0.7916, 0.7749, 0.5363], ["N", 0.4568, 0.8349, 0.59], ["Si", 0.5527, 0.8334, 0.834], ["Si", 0.4003, 0.6772, 0.2622], ["O", 0.9796, 0.1205, 0.0187], ["Al", 0.8336, 0.4034, 0.9417], ["Al", 0.3018, 0.3661, 0.6041], ["N", 0.397, 0.3969, 0.2805], ["O", 0.1952, 0.4706, 0.6471], ["O", 0.5752, 0.1614, 0.7127], ["O", 0.7512, 0.606, 0.3744], ["Si", 0.8936, 0.8662, 0.5485], ["O", 0.3954, 0.1281, 0.2531], ["O", 0.9932, 0.0877, 0.7782], ["Si", 0.653, 0.4737, 0.0888], ["Si", 0.5392, 0.7166, 0.6267], ["O", 0.0613, 0.4546, 0.4524], ["O", 0.0869, 0.897, 0.7235], ["O", 0.5015, 0.9972, 0.4085], ["O", 0.4186, 0.5803, 0.9262], ["Si", 0.4634, 0.1759, 0.637], ["Al", 0.2463, 0.2597, 0.0182], ["O", 0.848, 0.1386, 0.6214], ["O", 0.9257, 0.3005, 0.8728], ["O", 0.4235, 0.6499, 0.6704], ["O", 0.4053, 0.423, 0.516], ["O", 0.845, 0.4802, 0.8216], ["Si", 0.3579, 0.7724, 0.6844], ["O", 0.5288, 0.2167, 0.5238], ["O", 0.2195, 0.1805, 0.1357], ["Al", 0.5251, 0.3275, 0.2257], ["O", 0.7687, 0.0533, 0.0563], ["Si", 0.107, 0.0286, 0.7012], ["N", 0.7056, 0.604, 0.0621], ["O", 0.4064, 0.0536, 0.6026], ["Si", 0.7057, 0.7075, 0.4542], ["O", 0.1597, 0.2437, 0.8863], ["O", 0.4552, 0.6061, 0.3636], ["O", 0.1716, 0.4368, 0.2426], ["Si", 0.955, 0.9327, 0.327], ["N", 0.8674, 0.2142, 0.1979], ["Si", 0.8657, 0.8218, 0.1776], ["O", 0.0661, 0.4699, 0.8413], ["N", 0.897, 0.979, 0.4551], ["Si", 0.3, 0.4514, 0.1885], ["N", 0.669, 0.4096, 0.2141], ["O", 0.5781, 0.992, 0.2145], ["Si", 0.2403, 0.8892, 0.3304], ["O", 0.8549, 0.3864, 0.3256], ["O", 0.6158, 0.647, 0.5411], ["N", 0.0158, 0.7925, 0.5332], ["O", 0.6354, 0.805, 0.3969], ["N", 0.9171, 0.7254, 0.086], ["O", 0.1003, 0.8796, 0.3445], ["O", 0.5153, 0.482, 0.0855], ["O", 0.0571, 0.6644, 0.7064], ["Si", 0.4536, 0.1317, 0.9987], ["Al", 0.6649, 0.956, 0.0796], ["Si", 0.9578, 0.4129, 0.7783], ["Al", 0.7256, 0.4641, 0.3533], ["O", 0.6113, 0.7494, 0.7418], ["Al", 0.8251, 0.3608, 0.1732], ["O", 0.5039, 0.2447, 0.0877], ["N", 0.9772, 0.3679, 0.6489], ["Si", 0.0867, 0.4015, 0.5733], ["O", 0.2546, 0.9705, 0.224], ["O", 0.3253, 0.7622, 0.0264], ["O", 0.2184, 0.071, 0.766], ["Si", 0.8654, 0.0554, 0.7215], ["Al", 0.625, 0.7309, 0.081], ["O", 0.7639, 0.0789, 0.8096], ["N", 0.8829, 0.467, 0.0775], ["Si", 0.8874, 0.0913, 0.1177], ["N", 0.3065, 0.4018, 0.0516], ["O", 0.1788, 0.297, 0.5359]]}, "run_times": ["r²SCAN and HSE06 on the channel's crystal in our DFT code (4 atoms): 11 s on 16 vCPUs (Intel Xeon).", "melt, quench and vibrations of the glass with PET-MAD, 6 runs (123 atoms): 1,750 to 4,519 s each on 4 vCPUs (AMD EPYC, Intel Xeon).", "r²SCAN relaxation of the glass in our DFT code, 6 runs (123 atoms): 92 to 178 s each on 16 vCPUs (AMD EPYC, Intel Xeon).", "levels of the glass in our DFT code, once with HSE06 and twice with dielectric-dependent PBE0, 6 runs (123 atoms): 161 to 270 s each on 16 vCPUs (AMD EPYC, Intel Xeon).", "melt and quench of the insulator on the channel with PET-MAD, 10 runs (306 atoms): 695 to 3,487 s each on 16 vCPUs (AMD EPYC, Intel Xeon).", "r²SCAN relaxation of the stack in our DFT code, 10 runs (396 atoms): 318 to 1,191 s each on 16 vCPUs (AMD EPYC, Intel Xeon)."]}